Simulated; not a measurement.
{"formula": "YBiMg2O6", "space_group": "R3", "property": "relaxed structure and formation energy", "method": {"name": "r²SCAN", "program": "dft", "known_error": "On oxides and halides in our tests, it missed measured formation enthalpies by 0.07 eV per atom and volumes by 1% on average. Its competing phases and elements may have used any of our builds. Put on one zero, their energies agreed within 0.13 meV per atom in nine of ten, but about one magnetic run in fifty ended in another state."}, "notes": ["A learned potential took the relaxation's first steps, and DFT finished it. No distortion of lower symmetry was looked for, except any that an order of spins or orbitals brings, so the crystal may be unstable against one.", "The values with spin–orbit coupling rest on a further run, with no atom moved. All the others leave it out. In our tests on four compounds of Pb, formation energies lay 0.12 eV per atom below measured enthalpies on average without the coupling, and 0.03 below with it.", "The hull is built from a list of measured and predicted phases of these elements, in the same method. Most of those were relaxed by a learned potential and then loosely by DFT, which in a few left the potential's cell as it was.", "In our tests the cohesive energies of 22 transition metals missed by 0.4 eV per atom on average, and a compound carries its elements' errors in proportion.", "Without spin–orbit coupling, which lowers free atoms of Tl, Pb, Bi and Po, the cohesive energy is too high.", "A label such as Mg1 counts that element's sites, in the structure's order.", "Our list of phases has no other structure of this formula, so none was compared.", "The gap in r²SCAN is typically 20 to 30% too narrow, by our tests."], "values": {"formation_energy_eV_per_atom": -2.488, "energy_above_hull_meV_per_atom": 25, "cohesive_energy_eV_per_atom": 5.18, "band_gap_eV": 2.36, "gap_is_direct": false, "least_direct_gap_eV": 2.55, "density_g_per_cm3": 6.03, "volume_Å3_per_atom": 12.19, "magnetic_order": "none", "formation_energy_with_spin_orbit_eV_per_atom": -2.442, "band_gap_with_spin_orbit_eV": 2.38, "least_direct_gap_with_spin_orbit_eV": 2.56, "dimensions_of_bonding": 3, "is_polar": true, "nearest_neighbours_Å": {"Mg–O": 2.03, "Bi–O": 2.1, "Y–O": 2.2}, "neighbours": {"Y": "6 O (3 at 2.20 and 3 at 2.36 Å) [YO₆ octahedron, angles 75 to 108°]", "Bi": "6 O (3 at 2.10 and 3 at 2.14 Å) [BiO₆ octahedron, angles 79 to 103°]", "Mg1": "6 O (3 at 2.07 and 3 at 2.20 Å) [MgO₆ octahedron, angles 76 to 102°]", "Mg2": "6 O (3 at 2.03 and 3 at 2.20 Å) [MgO₆ octahedron, angles 82 to 101°]", "O1": "2 Mg at 2.07 and 2.20 Å, 1 Bi at 2.10 Å and 1 Y at 2.36 Å", "O2": "2 Mg at 2.03 and 2.20 Å, 1 Bi at 2.14 Å and 1 Y at 2.20 Å"}, "shortest_distances_of_other_pairs_Å": {"Bi–Mg": 2.99, "Y–Mg": 3.12, "Y–Bi": 3.84, "Mg–Mg": 3.92}, "lowest_mixture_of_other_formulas": [{"formula": "YBiO4", "space_group": "P2/c", "share_of_atoms": 0.6, "formation_energy_eV_per_atom": -2.207, "structure_is_by_analogy": true}, {"formula": "MgO", "space_group": "Fm-3m", "share_of_atoms": 0.4, "formation_energy_eV_per_atom": -2.973, "structure_is_from": "the Materials Project"}], "energy_above_that_mixture_meV_per_atom": 25}, "structure": {"cell": {"a": 5.406, "c": 14.452}, "sites": [["Y", "3a", 0, 0, 0], ["Bi", "3a", 0, 0, 0.4885], ["Mg", "3a", 0, 0, 0.2814], ["Mg", "3a", 0, 0, 0.7844], ["O", "9b", 0.0056, 0.3105, 0.884], ["O", "9b", 0.028, 0.635, 0.0545]], "relaxed_in": "r²SCAN", "before_relaxation": {"source": "a calculated one from the Alexandria database", "space_group": "R3", "cell": {"a": 5.475, "c": 14.644}, "sites": [["Y", "3a", 0, 0, 0], ["Bi", "3a", 0, 0, 0.4885], ["Mg", "3a", 0, 0, 0.2815], ["Mg", "3a", 0, 0, 0.7843], ["O", "9b", 0.008, 0.3095, 0.8842], ["O", "9b", 0.0271, 0.6355, 0.054]]}}, "notes_on_the_results": {"notes": ["Through its 6 O, Y shares a face with 1 Mg, edges with 3 Mg, and corners with 6 Bi and 3 Mg. Through its 6 O, Bi shares a face with 1 Mg, edges with 3 Mg, and corners with 6 Y and 3 Mg. Through its 6 O, Mg1 shares a face with 1 Bi, edges with 3 Y, and corners with 3 Bi and 6 Mg (Mg–O–Mg 133 to 139°). Through its 6 O, Mg2 shares a face with 1 Y, edges with 3 Bi, and corners with 3 Y and 6 Mg (Mg–O–Mg 133 to 139°).", "The formation energy is relative to hcp Y (ferromagnetic in r²SCAN, unlike the real metal; the moments lower that metal by about 40 meV per Y atom), rhombohedral Bi, hcp Mg and O₂ molecules.", "No moments survive from a start with parallel spins.", "The band gap is indirect, from a point near k = (0.39, 0.17, 0.56) to Γ. The least direct gap lies at Γ. Here k is in the reciprocal axes of the conventional cell."]}, "run_times": {"relaxation_and_ground_state": ["The learned potential PET-MAD, first guess at the structure, which DFT may not use (10 atoms): 21 s on 4 vCPUs (AMD EPYC).", "r²SCAN single point, 3 runs (10 atoms): from 6 s (4×4×4 k-mesh) to 15 s (7×7×7 k-mesh) on 4 vCPUs (AMD EPYC), summing to 36 s.", "r²SCAN relaxation (10 atoms, 98 k-points, 6 steps): 14 s on 4 vCPUs (AMD EPYC).", "r²SCAN single point with band energies, 2 runs (10 atoms, 98 k-points): 11 s (bands at 22 k-points) and 17 s (bands at 89 k-points) on 4 vCPUs (AMD EPYC).", "r²SCAN+SOC single point with band energies (10 atoms, 4×4×4 k-mesh, bands at 11 k-points): 19 s on 4 vCPUs (AMD EPYC).", "Together these used 7.9 vCPU-minutes."]}}